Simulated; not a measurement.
{"formula": "ScMg8Pd6", "space_group": "R-3", "property": "relaxed structure and formation energy", "method": {"name": "r²SCAN", "program": "dft", "known_error": "On alloys and other crystals with few anions or none in our tests, it missed measured formation enthalpies by 0.05 eV per atom and volumes by 1.5% on average. Its competing phases and elements may have used any of our builds. Put on one zero, their energies agreed within 0.13 meV per atom in nine of ten, but about one magnetic run in fifty ended in another state."}, "notes": ["A learned potential took the relaxation's first steps, and DFT finished it. No distortion of lower symmetry was looked for, except any that an order of spins or orbitals brings, so the crystal may be unstable against one.", "The hull is built from a list of measured and predicted phases of these elements, in the same method. Most of those were relaxed by a learned potential and then loosely by DFT, which in a few left the potential's cell as it was.", "In our tests the cohesive energies of 22 transition metals missed by 0.4 eV per atom on average, and a compound carries its elements' errors in proportion.", "The states at the Fermi level are averaged over about 0.1 eV.", "A label such as Mg1 counts that element's sites, in the structure's order.", "The formation energy is relative to hcp Sc (ferromagnetic in r²SCAN, unlike the real metal; the moments lower that metal by about 40 meV per Sc atom), hcp Mg and fcc Pd (ferromagnetic in r²SCAN, unlike the real metal; the moments lower that metal by about 10 meV per Pd atom).", "Our list of phases has no other structure of this formula, so none was compared."], "structure": {"cell": {"a": 7.75, "c": 16.353}, "sites": [["Sc", "3a", 0, 0, 0], ["Mg", "6c", 0, 0, 0.3344], ["Mg", "18f", 0.0032, 0.3282, 0.216], ["Pd", "18f", -0.0008, 0.6641, 0.2842]], "relaxed_in": "r²SCAN", "before_relaxation": {"source": "a calculated one from the Alexandria database", "space_group": "R-3", "cell": {"a": 7.79, "c": 16.532}, "sites": [["Sc", "3a", 0, 0, 0], ["Mg", "6c", 0, 0, 0.3324], ["Mg", "18f", 0.0019, 0.3301, 0.2158], ["Pd", "18f", 0.0005, 0.6646, 0.2838]]}}, "values": {"formation_energy_eV_per_atom": -0.566, "energy_above_hull_meV_per_atom": 69, "cohesive_energy_eV_per_atom": 3.39, "band_gap_eV": 0.0, "states_at_fermi_level_per_eV_per_atom": 0.37, "unenhanced_sommerfeld_coefficient_mJ_per_K2_per_mol_of_atoms": 0.88, "density_g_per_cm3": 5.14, "volume_Å3_per_atom": 18.9, "magnetic_order": "none", "dimensions_of_bonding": 3, "is_polar": false, "nearest_neighbours_Å": {"Sc–Pd": 2.69, "Mg–Pd": 2.7}, "neighbours": {"Sc": "6 Pd at 2.69 Å and 6 Mg at 3.25 Å", "Mg1": "6 Pd (3 at 2.70 and 3 at 2.73 Å) and 6 Mg (3 at 3.19 and 3 at 3.21 Å)", "Mg2": "5 Pd at 2.72 to 2.85 Å, 5 Mg at 3.04 to 3.21 Å and 1 Sc at 3.25 Å", "Pd": "1 Sc at 2.69 Å, 7 Mg at 2.70 to 2.85 Å and 3 Pd (2 at 3.03 and 1 at 3.06 Å)"}, "lowest_mixture_of_other_formulas": [{"formula": "Mg2Pd", "space_group": "Fd-3m", "share_of_atoms": 0.6, "formation_energy_eV_per_atom": -0.528, "structure_is_from": "the Materials Project"}, {"formula": "ScMg2Pd3", "space_group": "Cmmm", "share_of_atoms": 0.4, "formation_energy_eV_per_atom": -0.795, "structure_is_from": "Alexandria"}], "energy_above_that_mixture_meV_per_atom": 69}, "notes_on_the_results": {"notes": ["No lower state came from starting with parallel spins."]}, "run_times": {"relaxation_and_ground_state": ["The learned potential PET-MAD, first guess at the structure, which DFT may not use (15 atoms): 12 s on 4 vCPUs (AMD EPYC).", "r²SCAN single point, 2 runs (15 atoms): 16 s (5×5×5 k-mesh, light settings) and 25 s (50 k-points, spin-polarised) on 4 vCPUs (Intel Xeon).", "r²SCAN single point, 3 runs (15 atoms): from 10 s (5×5×5 k-mesh, spin-polarised, light settings) to 17 s (324 k-points) on 16 vCPUs (Intel Xeon), summing to 37 s.", "r²SCAN relaxation (15 atoms, 162 k-points, 4 steps): 16 s on 16 vCPUs (Intel Xeon).", "r²SCAN single point with band energies (15 atoms, 162 k-points, bands at 134 k-points): 22 s on 16 vCPUs (Intel Xeon).", "Together these used 24 vCPU-minutes."]}}